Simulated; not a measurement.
{"formula": "YPtSn3", "space_group": "Cmmm", "property": "Bader charges", "method": {"name": "r²SCAN, with Bader's analysis of the density", "program": "our DFT code", "known_error": "In our tests on over 100 crystals, our DFT code's and VASP's mean charges of an element differed by 0.01 e in the median, and by about 0.3 e at most, in perchlorates, where our DFT code's match a calculation with all the electrons."}, "notes": ["Sites are numbered by element in the order of the structure's list, and are given only where an element's atoms differ by 0.05 e or more.", "A Bader charge is not an oxidation state: in a salt it's usually smaller, and in an alloy it also counts how the atoms share the space.", "Our own script averages the atoms' charges, and gives any maximum of the density on a bond between two like atoms of a non-metal or metalloid to those atoms.", "Electrons between the atoms, as in an electride, count as an atom's unless the density has a maximum there.", "The values leave out spin–orbit coupling.", "The remaining notes are on the crystal's structure and ground state.", "r²SCAN puts grey tin, the reference for Sn, about 0.1 eV per atom too far below white tin, the metal (against the real difference in Mehl et al., arXiv:2010.07168). So a metal's formation energy can be about 0.1 eV too high for each Sn atom, as our fit to measured intermetallics also finds, with a wide scatter. That changes its energy above the hull only where elemental Sn is a competing phase."], "values": {"mean_charges_e": {"Y": 1.71, "Pt": -1.56, "Sn": -0.05}, "charges_of_unlike_sites_e": {"Sn1": 0.24, "Sn2": 0.15, "Sn3": -0.54}, "mean_basin_volumes_Å3": {"Y": 18.3, "Pt": 26.7, "Sn": 26.4}}, "structure": {"cell": {"a": 4.585, "b": 24.437, "c": 4.434}, "sites": [["Y", "4i", 0, 0.1657, 0], ["Pt", "4j", 0, 0.3843, 0.5], ["Sn", "4i", 0, 0.4421, 0], ["Sn", "4j", 0, 0.0589, 0.5], ["Sn", "4j", 0, 0.2805, 0.5]], "relaxed_in": "r²SCAN", "starting_structure": "a guess, made by putting other elements into a known structure and scaling its cell"}, "ground_state": {"method": "r²SCAN", "program": "our DFT code", "energy_above_hull_meV_per_atom": 123, "magnetic_order": "none"}, "run_times": {"this_property": ["Our DFT code, r²SCAN single point with Bader charges (10 atoms, 336 k-points): 94 s on 4 vCPUs (Intel Xeon)."]}}